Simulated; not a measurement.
{"formula": "C14H14N4O6", "space_group": "P-1", "property": "refractive index and optical absorption", "method": {"name": "r²SCAN+rVV10 by independent particles, moved to HSE06's gap, without excitons, local fields, phonons or spin–orbit coupling", "program": "dft", "known_error": "In our tests on three crystals of molecules or rare-gas atoms the refractive index was 6 to 9% too high, partly because their relaxed cells are denser than the measured ones."}, "notes": ["Local fields, which are strong in a molecule or a molecular ion, would lower the index most along its bonds, and can halve the birefringence, though they hardly changed a carbonate's.", "The onsets rest on HSE06's gap, which is too narrow in such crystals, and leave out excitons, which lower a real edge and so take back much of that error, or reverse it. In our two tests, that gap lay 0.3 and 0.4 eV above the measured edge of absorption.", "Coordinates of k are in the reciprocal axes of the conventional cell.", "The remaining notes are on the crystal's structure and ground state.", "In a crystal of molecules, the gap in r²SCAN+rVV10 was typically 35 to 45% narrower than by G₀W₀ in our tests."], "caution": "Some of these results are doubtful; see the notes after them.", "values": {"refractive_index_at_long_wavelengths": 1.77, "electronic_permittivity": 3.12, "refractive_index_at_589_nm": 1.81, "refractive_index_at_589_nm_by_polarisation": {"at 27° from a": 1.53, "at 50° from b": 1.9, "at 41° from c": 1.96}, "birefringence_at_long_wavelengths": 0.396, "birefringence_at_589_nm": 0.434, "abbe_number": 27, "onset_of_direct_absorption_at_1_per_μm_eV": 3.77, "onset_above_band_gap_eV": 0.33, "onset_of_direct_absorption_at_10_per_μm_eV": 4.73, "direct_absorption_at_589_nm_per_μm": 0, "efficiency_of_an_ideal_solar_cell_0.5_μm_thick_by_direct_absorption_percent": 0.4}, "structure": {"cell": {"a": 3.597, "b": 7.402, "c": 12.347, "alpha": 86.08, "beta": 88.9, "gamma": 82.75}, "sites": [["C", "2i", -0.003, 0.3657, 0.2245], ["C", "2i", 0.0692, 0.7078, 0.289], ["C", "2i", 0.0693, 0.423, 0.6421], ["C", "2i", 0.1293, 0.4918, 0.1506], ["C", "2i", 0.1674, 0.6653, 0.1832], ["C", "2i", 0.2995, 0.8041, 0.1014], ["C", "2i", 0.4503, 0.9301, 0.5467], ["H", "2i", 0.0385, 0.7714, 0.7947], ["H", "2i", 0.0951, 0.8387, 0.3201], ["H", "2i", 0.1665, 0.3952, 0.5608], ["H", "2i", 0.2006, 0.6887, 0.6122], ["H", "2i", 0.2065, 0.4542, 0.0693], ["H", "2i", 0.4334, 0.9665, 0.2211], ["H", "2i", 0.4925, 0.9514, 0.913], ["O", "2i", 0.3115, 0.7923, 0.517], ["O", "2i", 0.2962, 0.777, 0.0035], ["O", "2i", 0.4895, 0.0405, 0.3576], ["N", "2i", 0.099, 0.5891, 0.6747], ["N", "2i", 0.4112, 0.9518, 0.1401]], "relaxed_in": "r²SCAN+rVV10", "starting_structure": "a measured one from the Crystallography Open Database"}, "ground_state": {"method": "r²SCAN+rVV10", "program": "dft", "energy_above_hull_meV_per_atom": 183, "magnetic_order": "none"}, "notes_on_the_results": {"notes": ["Every transition is moved up by 1.21 eV, which makes the least direct gap 3.48 eV, as in HSE06. The band gap in HSE06 is 3.43 eV, and without phonons nothing is absorbed between the two.", "The transition across r²SCAN+rVV10's least direct gap, at the zone-boundary point k = (0.5, 0.5, 0.5), is forbidden or nearly so: its Kane energy 2|p|²/m is under 0.01 eV. The first transition at that point whose mean Kane energy is 1 eV or more lies 2.52 eV higher.", "Some polarisation reaches 1 per μm at 3.64 eV, but from 4.30 to 4.50 eV none does, and only at 4.73 eV do they all. The first polarisation lies at 23° from b and the last at 3° from a, 88° apart. In between, the strongest absorption falls back to 0.00 per μm, at 4.40 eV.", "Up to 10 eV, the mean ε₂, smoothed by 0.1 eV, has peaks of 2.1 at 5.0 eV, 7.4 at 6.3 eV and 3.4 at 7.6 eV.", "A weaker band lies below the main absorption, and the onset at 1 per μm may be either's.", "The remaining notes are on the crystal's structure and ground state.", "Its volume ends 6% smaller than in the measured structure from which it began. The calculation leaves out thermal and zero-point expansion."]}, "run_times": {"this_property": ["HSE06 single point with band energies (38 atoms, 30 k-points, bands at 6 k-points): 37 s on 16 vCPUs (Intel Xeon).", "r²SCAN+rVV10 single point with independent-particle optics (38 atoms, 56 k-points, 28-point k-mesh for the optics, 148 bands, k·p interpolation between the k-points): 37 s on 16 vCPUs (Intel Xeon).", "r²SCAN+rVV10 single point with independent-particle optics (38 atoms, 56 k-points, 1 k-point for the optics, 48 empty bands): 17 s on 16 vCPUs (Intel Xeon).", "Together these used 24 vCPU-minutes."]}}